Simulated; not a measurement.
{"formula": "ScCoIrB2", "space_group": "I-4m2", "property": "electric field gradients and quadrupole couplings", "method": {"name": "r²SCAN", "program": "dft", "known_error": "These runs use's own PAW data, which differ from the ground state's."}, "notes": ["The gradients are for atoms at rest. Vzz is the tensor's principal value of largest size. A coupling is the size of eQVzz/h, for the isotope's tabulated quadrupole moment Q (Stone, IAEA, INDC(NDS)-0833, 2021).", "Spin–orbit coupling is left out, which can move the gradients at and beside Ir. In our tests it moved some heavy elements' by next to nothing, and Bi's in Bi₂Se₃ by over half.", "The remaining notes are on the crystal's structure and ground state.", "r²SCAN puts the magnetic metals Cr, Fe and Co too low in energy beside many of their compounds, so one that has been made can seem unstable, most of all where that element is among its competing phases."], "caution": "Some of these results are doubtful; see the notes after them.", "structure": {"cell": {"a": 3.624, "c": 8.56}, "sites": [["Sc", "2a", 0, 0, 0], ["Co", "2c", 0, 0.5, 0.25], ["Ir", "2d", 0, 0.5, 0.75], ["B", "4e", 0, 0, 0.3823]], "relaxed_in": "r²SCAN", "starting_structure": "a calculated one from the Open Quantum Materials Database"}, "values": {"sites": {"Sc": {"Vzz_1e21_V_per_m2": -5.41, "asymmetry": 0.0, "isotope": "45Sc", "quadrupole_coupling_size_MHz": 28.8, "highest_NQR_line_MHz": 6.16}, "Co": {"Vzz_1e21_V_per_m2": 2.57, "asymmetry": 0.0, "isotope": "59Co", "quadrupole_coupling_size_MHz": 26.1, "highest_NQR_line_MHz": 5.59}, "Ir": {"Vzz_1e21_V_per_m2": 21.5, "asymmetry": 0.0, "Vzz_axis": "along c", "isotope": "191Ir", "quadrupole_coupling_size_MHz": 425, "highest_NQR_line_MHz": 212}, "B": {"Vzz_1e21_V_per_m2": -0.25, "asymmetry": 0.63, "isotope": "11B", "quadrupole_coupling_size_MHz": 0.246, "highest_NQR_line_MHz": 0.131}}}, "ground_state": {"method": "r²SCAN", "program": "dft", "energy_above_hull_meV_per_atom": 40, "magnetic_order": "none"}, "notes_on_the_results": {"notes": ["By Löwdin's projections in the DFT code, Ir's d orbitals hold 7.83 electrons, and dxy + dx²−y² − (dxz + dyz)/2 − dz² is −0.13, with z along the axis of Vzz. These counts move charge from anions to cations, so they compare only between sites with like neighbours, and to about 0.03 electron. A positive imbalance makes Vzz more positive, but uneven p orbitals, which aren't counted, often outweigh it.", "The gradient at Ir is less sure than the known error says.", "At Sc, Co and B, a coarser mesh of k-points may change the gradient by up to a quarter, or by 0.04 × 10²¹ V/m² where it is small."]}, "run_times": {"this_property": ["r²SCAN single point with electric field gradients (5 atoms, 6,912 k-points): 42 s on 4 vCPUs (Intel Xeon).", "r²SCAN single point with electric field gradients on a coarser k-mesh as a check (5 atoms, 3,888 k-points): 42 s on 4 vCPUs (Intel Xeon).", "r²SCAN single point (5 atoms, 1,600 k-points): 13 s on 4 vCPUs (AMD EPYC).", "Together these used 6.5 vCPU-minutes."]}}